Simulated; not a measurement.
{"title": "A matched pair for the selective deposition of Ru: Ru(dmbd)(CO)₃, with no inhibitor, on TiC(100) and on SiOCH", "precursor": "Ru(dmbd)(CO)₃ [tricarbonyl(2,3-dimethylbutadiene)ruthenium]", "co-reactant": "H₂ [hydrogen]", "series": ["Selective deposition: Ru(dmbd)(CO)₃ [tricarbonyl(2,3-dimethylbutadiene)ruthenium], with no inhibitor, on two surfaces. The first is each member in turn, and the second is methylated amorphous SiO₂ (a model of SiOCH), with 2.8 Si–CH₃ and 1.4 OH per nm²"], "method": "Plane-wave PAW DFT, on periodic slabs. Learned potentials quenched any glass and proposed the poses and paths, and r²SCAN+rVV10 refined the lowest, so it gives the structures, bond lengths and charges. The other functionals' energies are single points on those structures, with hybrids only where the slab has a gap. A lower pose or path may exist, and only a few sorts of first reaction were searched.", "known_errors": "Such calculations failed our test of whether they predict a measured selectivity. A kinetic rule, which we fixed beforehand, turned their energies into a call of growth on one surface, on the other, or with no selectivity. It was right for 22 of 50 published cases (44%), where always saying “no selectivity” is right for 25. Of the 25 selective cases it got 6 and had 3 backwards, and it called 9 of the other 25 selective. Where all the functionals agreed it was right for 19 of 38. On 24 further cases it got 11, as does that same guess. This tests the slabs, the energies and that rule together, and says nothing of any one energy's accuracy. The simpler comparisons of rates that are given here weren't tested themselves, and neither they nor the methods' agreement should be read as a forecast of whether or where a film grows. Each surface is one small, ideal patch, which is taken to stay as it is. A rate is that of the most reactive site that was found, however scarce, so a face with few such sites can seem as reactive as one with many. Steps, grain boundaries, dirt, later reactions, the precursor's decomposition in the gas and the growth of nuclei are left out, so a ratio of first steps' rates isn't a film's selectivity. This method's transition states missed our check against measurements: r²SCAN+rVV10 put 18 of 19, mostly of small molecules on silicon and metals, lower against the gas than experiments do, and was off by 0.38 eV on average (76% of their mean size, or 3.7 decades in a rate at 250 °C), and rev-vdW-DF2 by 0.30 eV (59%). A second check judged r²SCAN+rVV10's mean errors by pass marks that we fixed beforehand. Its measurements are mostly of small molecules, and its desorptions mostly of weakly bound ones, near 200 K. The 55 free-energy barriers to desorption from metals were 22% off, mostly too high, which passes, but is no better than guessing one value for all (rev-vdW-DF2 was 30% off, mostly too low, and misses). Without Au and Ag r²SCAN+rVV10's error is 32%, which would miss. The 31 on bare oxides and graphite were 18% off, which passes (rev-vdW-DF2 was 29% off, and misses). The 20 prefactors of desorption were 1.5 decades off, mostly too high, which only just passes, but is no better than guessing one value for all. The 16 free-energy barriers to a first reaction on metals were 26% off, mostly too low, which misses (rev-vdW-DF2 was 26% off, mostly too low, and misses). The 14 free-energy barriers to a layer's decomposition on metals were 51% off, mostly too high, which misses, and is no better than guessing one value for all (rev-vdW-DF2 was 50% off, and misses). The worst was four times too high, in a perfect layer that left its fragments no free site, and 3 more layers gave no value. The 10 chances that a precursor reacts at a collision were 4.2 decades off, too high in 8, which misses, and is no better than guessing one value for all (rev-vdW-DF2 was 4.0 decades off, too high in 8, and misses). About half of those references are our estimates from the dose that saturates a face, whereas the calculation is for its best site. The 12 chances that H₂ or CH₄ reacts at a collision with a metal were 1.6 decades off, too high in 12, which passes (rev-vdW-DF2 was 1.0 decades off, too high in 10, and passes). The 43 full layers' densities were 27% off, which misses. On metals the outcome was right for 42 of 43 molecules that react on heating, and 18 of 27 that leave whole, which misses. Another 5 of its slowest cases hadn't ended. No rate was checked for a precursor of Mo, Ru or Hf, on a native oxide, or for any precursor on a layer. The SiOCH slab may not be in its lowest form. ", "definitions": "Energies are electronic ones, in eV, with no zero-point term. A binding energy, a top and a reaction energy count from the surface and the molecule apart, and are negative where they lie lower. A reaction's top is its highest saddle, or what stands in for one, and its products may lie higher still. Its barrier is that top above the whole molecule's bound state, as it's given. No barrier was searched between that state and the gas or a path's start, so the desorption barrier is taken as the binding's size. A reaction's values are those of the site where its path was followed, and its product may lie lower at another. A table of the fastest reaction's rates takes each method's own fastest at each temperature. A star marks what is bound to the surface, and ·H a molecule or ligand that has taken up a hydrogen.", "rates": {"about": "Rates are by transition-state theory, from each named method's energies on r²SCAN+rVV10's structures, with a value for each temperature. The spread is the range of the methods' logarithms. rev-vdW-DF2 and optB88-vdW are close kin, so their agreement shows little. Gases are ideal, with their translation, rigid rotation, symmetry number and spin. Calculated vibrations are r²SCAN+rVV10's harmonic ones, of the whole molecule and of the surface's light atoms that it engages. A small imaginary one counts as real, and any under 50 cm⁻¹ is raised to that. Estimated vibrations come from a rule of ours, which turns a gas's rigid motions into soft vibrations and is fitted to calculated ones, so their prefactors are only typical ones. On 919 calculated states, most of them outside that fit, it misses the free energy's thermal part by 12% on average (about 13-fold in a rate at 280 °C), and by far more with bulky ligands, so it's shifted to match a like calculated state where there is one. Where H₂ meets a precursor's fragment, the estimate for a top or an added product is instead the median of the like calculated ones, which misses those by 7% on average. Every site is taken to cover 0.2 nm², to match the calculated one, to ignore its neighbours and to trap each molecule that strikes it while it's empty. Desorption follows from that by detailed balance. “At once” marks a constant over kT/h, about 10¹³ s⁻¹, where this theory fails and no spread is given. A reaction's rate is how fast an unreacted site is converted for good, if that were its only reaction. A product can fall back until its by-product leaves, or until a further step uses it up, which is assumed to take a second. Only the time that a site spends unreacted is counted, so a rate can exceed that step's. The rate includes the wait for a molecule, so it can't exceed the collisions, and methods that all reach that limit may still differ on the barrier. Tunnelling, other conformers and a weakly bound molecule's free gliding are left out, so the spread isn't the whole error. These are single steps on an ideal face, and not rates of growth.", "celsius": [150, 250, 350], "pressures_Pa": {"precursor": 10, "co-reactant": 100}}, "surfaces": {"TiC(100)": {"is": "bare TiC(100)", "work_function_eV": {"r²SCAN+rVV10": 4.5}}, "SiOCH": {"is": "methylated amorphous SiO₂ (a model of SiOCH), with 2.8 Si–CH₃ and 1.4 OH per nm²", "note": "This is one patch of 1.5 nm² of one glass, whose sites differ from each other and from other patches'. It has strained small rings, and hollows about 5 Å deep. Its methyls are all on top, where a real low-k film also has them inside, and often pores.", "slab's_band_edges_from_the_vacuum_eV": {"r²SCAN+rVV10": {"highest_filled": -7.73, "lowest_empty": -1.43}, "HSE06-D3(BJ)": {"highest_filled": -8.57, "lowest_empty": -1.24}}}}, "precursor_on_the_clean_surfaces": {"TiC(100)": {"cell": "1.21 nm², 104 atoms before the gas, 3×3 k-points and 540 eV", "whole_molecule": {"held_by": "2 bonds between its C and the face's C, 2 bonds between its O and the face's Ti, 3 bonds between its C and the face's Ti and 1 bond between its Ru and the face's C", "shortest_distances_Å": {"its C to the face's C": 1.41, "its O to the face's Ti": 2.11, "its C to the face's Ti": 2.31}, "its_most_stretched_bond": "C–O, by 12%", "bader_charge_of_the_bound_molecule_e": -1.0, "binding_energy_eV": {"r²SCAN+rVV10": -2.12, "rev-vdW-DF2": -1.79, "optB88-vdW": -1.82, "spread": "0.33 eV (16%)"}, "vibrations": "calculated", "desorption": {"log10_prefactor_per_second_at_250_C": 21.3, "log10_rate_constant_per_second": {"r²SCAN+rVV10": [-2.8, 1.8, 4.9], "rev-vdW-DF2": [1.1, 5.0, 7.6], "optB88-vdW": [0.7, 4.7, 7.4], "spread": [3.9, 3.2, 2.7]}}}, "fastest_reaction_by_r²SCAN+rVV10_at_250_C": {"equation": "Ru(dmbd)(CO)₃ → Ru(dmbd)(CO)₂* + CO*", "doubts": ["Some of these results are doubtful; see the notes after them."], "sort": "scission of its Ru–CO bond", "lengths_at_its_top_Å": {"Ru–C, parting": 2.56}, "bader_charge_of_the_gas's_atoms_at_its_end_e": -0.86, "barrier_eV": {"r²SCAN+rVV10": 1.12, "rev-vdW-DF2": 0.99, "optB88-vdW": 0.92, "spread": "0.20 eV (18%)"}, "top_eV": {"r²SCAN+rVV10": -1.0, "rev-vdW-DF2": -0.8, "optB88-vdW": -0.9, "spread": "0.20 eV (20%)"}, "reaction_energy_eV": {"rev-vdW-DF2": -1.92, "optB88-vdW": -2.04}, "vibrations": "calculated", "log10_prefactor_per_second_at_250_C": 14.2, "notes_on_the_results": {"doubts": ["By r²SCAN+rVV10 at 250 °C its product mostly falls back, so its rate rests on the assumed further step, and would be higher if that is quicker."]}}, "other_reactions": [{"equation": "Ru(dmbd)(CO)₃ → C₉H₉O₃Ru* + H*, by C–H scission", "doubts": ["Some of these results are doubtful; see the notes after them."], "r²SCAN+rVV10": {"top_eV": -0.67, "reaction_energy_eV": -1.21}, "notes_on_the_results": {"doubts": ["At 250 °C its product mostly falls back.", "Its reaction energy is that of a lower form of the product, to which no way was calculated."]}}]}, "SiOCH": {"cell": "1.45 nm², 109 atoms before the gas, 1×1 k-points and 540 eV", "whole_molecule": {"held_by": "1 hydrogen bond between its O and the face's H", "shortest_distances_Å": {"its O to the face's H": 2.14}, "bader_charge_of_the_bound_molecule_e": 0.0, "binding_energy_eV": {"r²SCAN+rVV10": -0.69, "rev-vdW-DF2": -0.59, "optB88-vdW": -0.89, "HSE06-D3(BJ)": -0.77, "ωB97M-V": -0.72, "spread": "0.30 eV (43%)"}, "vibrations": "calculated", "desorption": {"log10_rate_constant_per_second": {"r²SCAN+rVV10": [11.8, "at once", "at once"], "rev-vdW-DF2": [12.9, "at once", "at once"], "optB88-vdW": [9.3, 11.1, 12.3], "HSE06-D3(BJ)": [10.8, 12.3, "at once"], "ωB97M-V": [11.3, 12.7, "at once"], "spread": [null, null]}}}, "fastest_reaction_by_r²SCAN+rVV10_at_250_C": {"equation": "O–H* + Ru(dmbd)(CO)₃ → O–Ru(CO)₃(dmbd·H)*", "doubts": ["Some of these results are doubtful; see the notes after them."], "sort": "addition of the face's O–H to its dmbd ligand and its Ru", "lengths_at_its_top_Å": {"O–H, parting": 1.56, "H–C, forming": 1.22, "Ru–O, forming": 2.97}, "bader_charge_of_the_gas's_atoms_at_its_end_e": 0.7, "barrier_eV": {"r²SCAN+rVV10": 1.22, "rev-vdW-DF2": 1.19, "optB88-vdW": 1.19, "HSE06-D3(BJ)": 1.28, "ωB97M-V": 1.23, "spread": "0.09 eV (7%)"}, "top_eV": {"r²SCAN+rVV10": 0.53, "rev-vdW-DF2": 0.6, "optB88-vdW": 0.3, "HSE06-D3(BJ)": 0.51, "ωB97M-V": 0.5, "spread": "0.30 eV (57%)"}, "reaction_energy_eV": {"r²SCAN+rVV10": -0.7, "rev-vdW-DF2": -0.55, "optB88-vdW": -0.91, "HSE06-D3(BJ)": -0.66, "ωB97M-V": -0.73, "spread": "0.36 eV (51%)"}, "vibrations": "calculated", "log10_prefactor_per_second_at_250_C": 12.1, "notes_on_the_results": {"doubts": ["By r²SCAN+rVV10 at 250 °C its product mostly falls back, so its rate rests on the assumed further step, and would be higher if that is quicker.", "A path with a saddle 0.34 eV lower was passed over, for its poorer product or its other stages."]}}, "other_reactions": [{"equation": "Ru(dmbd)(CO)₃ → Ru(dmbd)(CO)₂* + CO", "r²SCAN+rVV10": {"top_eV": 0.94, "reaction_energy_with_the_by_product_in_the_gas_eV": 1.06}}]}}, "co_reactant_on_the_clean_surface": {"TiC(100)": {"cell": "1.21 nm², 104 atoms before the gas, 3×3 k-points and 510 eV", "whole_molecule": {"held_by": "no bond or hydrogen bond, going by distances", "shortest_distances_Å": {"its H to the face's Ti": 2.24}, "bader_charge_of_the_bound_molecule_e": -0.02, "binding_energy_eV": {"r²SCAN+rVV10": -0.16, "rev-vdW-DF2": -0.13, "optB88-vdW": -0.13, "spread": "0.03 eV (19%)"}, "vibrations": "calculated", "desorption": {"log10_rate_constant_per_second": {"r²SCAN+rVV10": ["at once", "at once", "at once"], "rev-vdW-DF2": ["at once", "at once", "at once"], "optB88-vdW": ["at once", "at once", "at once"]}}}, "fastest_reaction_by_r²SCAN+rVV10_at_250_C": {"equation": "H₂ → H* + H*", "doubts": ["Some of these results are doubtful; see the notes after them."], "sort": "scission of its H–H bond", "lengths_at_its_top_Å": {"H–H, parting": 1.22}, "bader_charge_of_the_gas's_atoms_at_its_end_e": -0.03, "reaction_energy_eV": {"r²SCAN+rVV10": -1.02, "rev-vdW-DF2": -0.8, "optB88-vdW": -0.74, "spread": "0.28 eV (27%)"}, "vibrations": "calculated", "log10_prefactor_per_second_at_250_C": 11.7, "notes_on_the_results": {"doubts": ["Its reaction energy is that of a lower form of the product, to which no way was calculated."]}}}}, "co_reactant_on_what_the_precursor_leaves_at_250_C": {"SiOCH": {"the_fragment": "It's the product of O–H* + Ru(dmbd)(CO)₃ → O–Ru(CO)₃(dmbd·H)*. The fragment is taken as given. By r²SCAN+rVV10 at 250 °C and 10 Pa it forms at 10^-7.8 s⁻¹ for each site, and falls back at 10^1.6 s⁻¹. ·H₂ marks a ligand that has taken up two hydrogens. An atom that is called the face's may be the fragment's.", "cell": "1.45 nm², 132 atoms before the gas, 1×1 k-points and 540 eV", "whole_molecule": {"held_by": "no bond or hydrogen bond, going by distances", "shortest_distances_Å": {"its H to the face's O": 2.68}, "bader_charge_of_the_bound_molecule_e": 0.0, "binding_energy_eV": {"r²SCAN+rVV10": -0.07, "rev-vdW-DF2": -0.08, "optB88-vdW": -0.1, "HSE06-D3(BJ)": -0.08, "ωB97M-V": -0.08, "spread": "0.03 eV"}, "vibrations": "calculated", "desorption": {"log10_prefactor_per_second_at_250_C": 12.6, "log10_rate_constant_per_second": {"r²SCAN+rVV10": [12.8, 12.8, 12.7], "rev-vdW-DF2": [12.7, 12.7, 12.7], "optB88-vdW": [12.4, 12.5, 12.5], "HSE06-D3(BJ)": [12.7, 12.7, 12.6], "ωB97M-V": [12.7, 12.7, 12.7], "spread": [0.4, 0.3, 0.2]}}}, "fastest_reaction_by_r²SCAN+rVV10_at_250_C": {"equation": "Ru(CO)₃(dmbd·H)* + H₂ → RuH(CO)₃* + dmbd·H₂", "doubts": ["Some of these results are doubtful; see the notes after them."], "sort": "transfer of its hydrogen to the fragment's dmbd·H", "lengths_at_its_top_Å": {"H–H, parting": 1.06, "H–C, forming": 1.55, "Ru–H, forming": 1.7}, "barrier_eV": {"r²SCAN+rVV10": 1.05, "rev-vdW-DF2": 1.06, "optB88-vdW": 1.09, "HSE06-D3(BJ)": 0.91, "ωB97M-V": 1.07, "spread": "0.18 eV (17%)"}, "top_eV": {"r²SCAN+rVV10": 0.98, "rev-vdW-DF2": 0.98, "optB88-vdW": 0.98, "HSE06-D3(BJ)": 0.82, "ωB97M-V": 0.99, "spread": "0.17 eV (17%)"}, "reaction_energy_with_the_by_product_in_the_gas_eV": {"r²SCAN+rVV10": 0.89, "rev-vdW-DF2": 0.85, "optB88-vdW": 1.04, "HSE06-D3(BJ)": 0.66, "ωB97M-V": 0.86, "spread": "0.38 eV (43%)"}, "the_same_with_the_product_settled_to_a_lower_form_which_the_rates_do_not_use_eV": {"r²SCAN+rVV10": 0.75, "rev-vdW-DF2": 0.75, "optB88-vdW": 0.87, "HSE06-D3(BJ)": 0.5, "ωB97M-V": 0.71, "spread": "0.37 eV (49%)"}, "desorption_barrier_of_the_by_product_eV": {"r²SCAN+rVV10": 0.79, "rev-vdW-DF2": 0.71, "optB88-vdW": 0.96, "HSE06-D3(BJ)": 0.74, "ωB97M-V": 0.87, "spread": "0.25 eV (32%)"}, "vibrations": "calculated", "log10_prefactor_per_second_at_250_C": 11.5, "notes_on_the_results": {"doubts": ["A stretch of its way has no located saddle, and a higher one may lie there."]}}, "log10_rate_of_the_fastest_reaction_per_site_per_second": {"r²SCAN+rVV10": [-7.3, -4.9, -3.1], "rev-vdW-DF2": [-7.3, -4.8, -2.8], "optB88-vdW": [-6.9, -4.2, -2.4], "HSE06-D3(BJ)": [-5.4, -3.5, -2.1], "ωB97M-V": [-5.7, -3.1, -1.3], "spread": [1.9, 1.8, 1.8]}, "other_reactions": [{"equation": "Ru(CO)₃(dmbd·H)* + H₂ → RuH(CO)₃(dmbd·H)* + H*, with that H on an atom that held the fragment", "r²SCAN+rVV10": {"top_eV": 1.14, "reaction_energy_eV": 0.38}, "notes_on_the_results": {"doubts": ["At 250 °C its product mostly falls back."]}}, {"equation": "Ru(CO)₃(dmbd·H)* + H₂ → Ru(CO)₂(dmbd·H)(H₂)* + CO", "doubts": ["Some of these results are doubtful; see the notes after them."], "r²SCAN+rVV10": {"top_eV": 1.34, "reaction_energy_with_the_by_product_in_the_gas_eV": 1.06}, "notes_on_the_results": {"doubts": ["Its saddle is very loose, or another motion's."]}}]}}, "comparison": {"about": "These are calculated steps on ideal slabs, and no forecast of whether or where a film grows, even where the methods agree. A rule that we built on such steps called 22 of 50 published cases of selective deposition rightly (44%), where always saying “no selectivity” gets 25. What follows comes from the same states as the rates above. The precursor's uptake is how often an empty site gains it for at least a second. Where the bound molecule stays that long, every collision is assumed to count, less any that a calculated saddle before that state turns back. Otherwise it's the collisions times the chance of its likeliest reaction that leaves its central atom there. It has a range where a product can fall back or carry that atom off, or where the whole molecule, if it ignored its neighbours, would fill most sites but leaves within a second, as the further step that uses that state up takes a second or no time. Where r²SCAN+rVV10 has a by-product leave within that second, its calculated exit is the further step, and gives no range.", "log10_of_the_precursor's_uptake_on_TiC(100)_over_that_on_SiOCH": {"r²SCAN+rVV10": [13.3, "11.9 to 13.5", "8.5 to 13.5"], "rev-vdW-DF2": [14.3, "10.5 to 14.6", "6.8 to 12.7"], "optB88-vdW": [10.5, "8.7 to 10.5", "5.3 to 11.0"], "spread": [3.8, 4.1, 3.2]}, "at_250_C": "By r²SCAN+rVV10, on TiC(100) the precursor is taken up by reacting (Ru(dmbd)(CO)₃ → Ru(dmbd)(CO)₂* + CO*), at about 10^4 s⁻¹. On TiC(100) that uptake is an empty site's, but most sites hold the whole molecule, and so react at about 10^2 s⁻¹. On SiOCH the precursor is taken up by reacting (O–H* + Ru(dmbd)(CO)₃ → O–Ru(CO)₃(dmbd·H)*), at about 10^-9 s⁻¹, or at about 10^-8 s⁻¹ if that product, which can fall back, is used up at once. On SiOCH that reaction may have an easier way than the one that is given, so the rate may be too low. Its calculated uptake is at least tenfold faster on TiC(100) by all 3 methods."}}